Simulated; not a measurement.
{"formula": "Li3Ca2NpS6", "space_group": "C2/m", "property": "magnetic ground state among collinear orders", "method": {"name": "r²SCAN", "program": "dft", "known_error": "On compounds of Ce, Yb and the actinides in our tests, it told rightly whether a magnet has a net moment or is an antiferromagnet in 29 of 41, and gave moments to 30 of 43 that have no magnetic order."}, "notes": ["The moments are spins alone, and a site's is that within a sphere whose radius is about 0.4 of its atom's shortest bond.", "A label such as S1 counts that element's sites, in the structure's order.", "The values with spin–orbit coupling rest on a further run, with no atom moved and the spins started along c. All the others leave it out. A small change in an actinide's spin doesn't show that the coupling matters little.", "A partly filled 5f shell has several states in r²SCAN, and a calculation can end in one that is up to 0.1 eV per atom above the lowest, with another gap and another ranking of the magnetic orders.", "The moments on neptunium are the spins alone, without the orbital moment, which opposes the spin and is usually as large or larger. The real moments on neptunium, and their order, may be quite different, or they may vanish.", "r²SCAN puts the filled 5f levels of neptunium too high and the empty ones too low, so the real gap may be much wider than r²SCAN's."], "caution": "Some of these results are doubtful; see the notes after them.", "structure": {"cell": {"a": 6.831, "b": 11.88, "c": 6.511, "beta": 109.63}, "sites": [["Li", "2a", 0, 0, 0], ["Li", "4g", 0, 0.354, 0], ["Ca", "4h", 0, 0.1687, 0.5], ["Np", "2d", 0, 0.5, 0.5], ["S", "4i", 0.262, 0, 0.7436], ["S", "8j", 0.2368, 0.3453, 0.7516]], "relaxed_in": "r²SCAN", "starting_structure": "a calculated one from the Alexandria database"}, "values": {"magnetic_order": "antiferromagnetic", "kind_of_order_is_decided_in_this_method": false, "net_moment_μB_per_formula_unit": 0.0, "site_moments_μB": {"Np": [2.37, -2.37], "S1": [0.06, -0.06], "S2": [0.08, -0.08]}, "with_spin_orbit": {"sizes_of_spin_moments_μB": {"Np": 2.18}}, "without_it_on_the_same_k_points": {"sizes_of_spin_moments_μB": {"Np": 2.37}}}, "ground_state": {"method": "r²SCAN", "program": "dft", "energy_above_hull_meV_per_atom": 40}, "notes_on_the_results": {"notes": ["By their coarse meshes of k-points, the list's energies can be several meV off.", "The magnetic order is undecided, since the lowest states are too close to rank with confidence. One of them has a net moment of 2.0 μB per formula unit, and the values are for another. Spins are parallel out to 6.51 Å, and opposed in all of the Np–Np pairs at 6.83 Å and in half at 6.85 Å. The spins form alternating (110) layers, 5.7 Å apart. With its spins parallel, the net moment is 2.00 μB per formula unit, which counts the spin outside the spheres too.", "This is the lowest state found from eight collinear starts. The list's distances and energies, per Np, are from rougher runs with fewer k-points, on the structure relaxed from parallel spins. With the full k-points, and relaxed only where that promised a gain, this state lies 0.9 meV per Np below parallel spins. Relaxing this order promised next to no gain, so its structure is the one to which the parallel start relaxed. The gap depends on the order: in r²SCAN and on the same k-points, another state, with a net moment of 2.0 μB per formula unit, has a gap that is 0.09 eV narrower. The list leaves out further states, from +40 up."]}}